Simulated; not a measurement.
{"material": "amorphous SiO₂/largely crystalline HfO₂ with an oxide layer of 75% In and 25% Ti", "family": "dipole layers between amorphous silica and largely crystalline hafnia", "design": {"dopant": "In", "codopant": "Ti", "share": 25}, "added_cations_1e14_per_cm2": {"In": 5.44, "Ti": 1.81}, "method": "Learned potentials made this structure. NEP89 quenched the two films, and PET-MAD relaxed them, and then, with every mass set to 25 u, melted the middle of the stack at 5000 K, held it at 3200 K for 4.5 ps, cooled it to 1400 K in 9 ps and then to 100 K, and relaxed it. r²SCAN at 500 eV (PAW, Γ point, dipole correction) then relaxed it for up to 12 steps, towards 0.12 eV/Å. Atoms tagged 0 stayed where the potentials put them, and those tagged 2 moved as one body. The undoped stacks' and crystalline oxides' values were calculated beforehand in the DFT code, with the same PAW files. A threshold shift is the vacuum step of a blank, which is the same stack with a layer of HfO₂, less this stack's.", "check_against_measurements": "This method missed its check: for six elements, differences between mean shifts were 0.32 V off, where 0.25 was allowed and predicting no change gives 0.44. That supports a large change's direction, and not its size. The other quantities are unchecked. No measured shift was compared for In. Measured with Ti alone, in other stacks: about +0.25 V for 1 nm of its oxide (Maeng et al., Applied Physics Letters 96, 082905, 2010).", "limits": "There is no silicon channel, gate metal or fixed charge, and the layer was put at the interface by hand. The potentials have no explicit long-range electrostatics. PET-MAD's energies favour large dipoles more than r²SCAN's do, so it probably exaggerates differences between layers. The slab's free faces can set its gap. The melt's height is fixed by an assumed volume for each oxide, which the added thickness mostly repeats.", "note": "This is one small glass. Its step scatters from glass to glass by 0.6 to 1.2 V, depending on the layer, so only the mean of many is a prediction. A state's shares are as the DFT code divides it among the atoms, and another division would give other shares.", "zero_of_the_shifts": "The blank only adds HfO₂ to HfO₂, which should shift nothing, yet its vacuum step lies 0.26 ± 0.05 V from that of the stack with no layer, for an unknown cause. So the zero of these shifts is unsure by about that much, and those from the blank were mostly more negative than the measured ones. This layer's mean shift is negative from the blank and positive from the stack with no layer, so the calculation doesn't show which way it moves a threshold.", "threshold_shift_of_all_cells_V": {"mean": -0.043, "standard_error": 0.065, "cells": 127, "mean_from_the_stack_with_no_layer": 0.22}, "r2SCAN": {"vacuum_step_hafnia_less_silica_eV": -0.626, "slab_gap_eV": 2.911, "highest_filled_state_shares": {"O": 0.96, "Si": 0.0, "Hf": 0.04, "In": 0.0, "Ti": 0.0}, "lowest_empty_state_shares": {"O": 0.49, "Si": 0.02, "Hf": 0.05, "In": 0.34, "Ti": 0.09}, "threshold_shift_V": -0.148, "largest_force_left_eV_per_angstrom": 0.117, "dopants": {"In": {"effective_coordination_number": 5.02, "oxygen_bond_angstrom": 2.147, "share_of_its_oxygens_on_Si": 0.27, "share_of_its_oxygens_on_Hf": 0.69}, "Ti": {"effective_coordination_number": 3.86, "oxygen_bond_angstrom": 1.843, "share_of_its_oxygens_on_Si": 0.11, "share_of_its_oxygens_on_Hf": 0.67}}, "Si_O_Si_bridges": 44, "oxygens_on_one_Si": 8, "O_O_bonds": 0}, "structure_from_the_learned_potentials": {"cell_angstrom": [10.5, 10.5, 29.0], "elements": "O O O O O O Si O O O O Si O Si O O O O O O Si Si O O O Si O O Si Si O O Si O O O Si Si O O O Si O Si O Si O O O O O Si Si Si O O Si Si O Si O Si O Si O O O Si O O O Si O O O Hf O O O Hf Hf Hf O O O Hf Hf O O O O O O O O O O O Hf O O Hf O Hf O Hf O O Hf Hf O O Hf O O Hf Hf Hf O O O O O Hf Hf Hf O O O O O O Hf O O O Hf Hf O O Hf Hf O O O O O O In O In O Ti In O O In In O O In O Ti O O", "tags": "100011010110110101000100011010111101001101001011100110001101101100100010121122221211212212122221111112212112212121122112222121111212211211122212111111111111111111111", "positions_angstrom": [[10.366, 4.189, 12.526], [0.661, 9.747, 8.191], [6.392, 0.08, 5.926], [7.056, 6.276, 7.816], [9.262, 1.11, 11.716], [6.644, 4.463, 9.775], [3.548, 4.322, 8.438], [0.956, 2.468, 10.892], [1.014, 5.761, 5.568], [2.479, 8.472, 9.954], [3.392, 9.308, 12.367], [2.032, 4.522, 5.867], [3.709, 6.835, 11.652], [6.528, 9.258, 9.935], [0.21, 8.219, 6.073], [8.601, 2.039, 9.446], [8.786, 9.761, 6.916], [3.582, 5.351, 9.646], [6.623, 9.384, 8.34], [3.448, 2.837, 9.085], [7.683, 5.137, 8.747], [3.66, 8.376, 11.098], [4.848, 4.446, 7.468], [6.923, 8.059, 5.991], [3.56, 4.6, 5.215], [10.332, 6.177, 9.574], [1.034, 6.556, 13.289], [0.083, 6.417, 7.979], [1.745, 9.825, 9.42], [8.781, 2.547, 7.94], [7.566, 8.168, 10.583], [2.42, 4.496, 11.968], [9.155, 9.214, 14.12], [0.037, 8.898, 13.142], [0.452, 0.403, 5.813], [1.042, 1.049, 13.107], [10.4, 6.648, 6.369], [6.131, 1.59, 6.493], [0.712, 4.889, 10.016], [8.964, 6.898, 12.57], [1.228, 3.154, 5.418], [0.923, 4.002, 11.341], [7.602, 1.926, 7.053], [0.953, 1.858, 6.379], [0.187, 7.318, 10.731], [5.069, 4.354, 5.862], [8.773, 5.833, 9.741], [5.054, 8.816, 10.392], [6.914, 2.484, 11.447], [2.431, 1.623, 6.988], [10.278, 2.245, 7.433], [0.398, 1.127, 11.633], [7.955, 1.433, 10.804], [3.51, 1.493, 8.181], [5.62, 2.829, 5.542], [5.017, 1.381, 7.647], [7.672, 7.848, 12.156], [6.527, 4.048, 11.356], [8.871, 6.285, 5.883], [3.719, 5.288, 11.247], [0.915, 10.427, 10.669], [7.275, 6.494, 6.224], [6.29, 7.231, 12.681], [0.039, 7.355, 12.365], [2.263, 4.556, 7.479], [8.531, 4.134, 7.808], [7.016, 0.166, 10.533], [10.399, 9.663, 6.745], [6.222, 5.468, 5.469], [3.064, 0.186, 8.99], [9.035, 7.946, 15.172], [7.186, 9.444, 6.805], [0.436, 3.286, 18.676], [3.968, 10.329, 23.773], [1.344, 0.889, 17.045], [9.993, 9.579, 19.923], [9.204, 2.682, 21.771], [7.464, 7.888, 23.727], [7.47, 10.331, 23.775], [5.715, 3.93, 23.355], [4.058, 6.556, 16.458], [7.466, 1.271, 22.25], [4.616, 0.935, 17.518], [5.759, 9.305, 19.208], [3.965, 2.636, 23.722], [7.652, 1.598, 15.75], [3.97, 6.516, 22.249], [9.217, 0.152, 21.961], [7.042, 10.264, 16.681], [3.964, 5.079, 23.781], [7.384, 1.45, 19.952], [2.21, 2.676, 21.77], [0.47, 5.076, 23.785], [9.212, 7.93, 21.77], [5.719, 0.153, 21.958], [0.837, 6.282, 18.063], [7.512, 6.57, 20.12], [0.543, 8.795, 16.477], [9.322, 6.072, 19.09], [4.812, 4.671, 16.756], [9.297, 2.261, 16.949], [5.719, 9.181, 23.347], [5.713, 2.679, 21.767], [7.034, 4.914, 17.189], [7.465, 5.08, 23.785], [9.136, 2.282, 19.005], [2.251, 6.308, 15.725], [0.46, 2.634, 23.726], [9.214, 3.93, 23.36], [5.612, 0.72, 19.252], [5.718, 5.4, 21.965], [5.548, 1.444, 15.12], [7.467, 6.519, 22.255], [5.924, 6.546, 17.833], [4.363, 5.635, 14.335], [2.221, 9.178, 23.348], [0.471, 6.513, 22.252], [0.971, 2.859, 16.726], [0.317, 1.13, 20.153], [2.226, 7.925, 21.763], [7.459, 2.637, 23.728], [3.974, 7.886, 23.721], [9.218, 5.403, 21.973], [2.06, 7.327, 19.342], [3.967, 1.267, 22.248], [8.855, 4.475, 13.837], [0.38, 6.693, 20.281], [3.92, 1.268, 20.128], [1.328, 9.217, 19.114], [0.475, 7.884, 23.719], [8.264, 4.212, 18.832], [2.218, 5.398, 21.962], [9.218, 9.182, 23.353], [7.442, 4.78, 12.44], [9.192, 0.164, 18.532], [0.468, 10.325, 23.778], [5.765, 7.418, 19.616], [4.375, 2.717, 16.418], [9.153, 8.154, 18.761], [2.215, 0.15, 21.959], [0.466, 1.266, 22.252], [2.216, 3.929, 23.355], [7.243, 5.363, 15.124], [5.72, 7.928, 21.763], [4.978, 4.406, 11.72], [9.102, 0.037, 15.027], [8.77, 6.058, 17.164], [2.605, 3.151, 15.306], [2.09, 4.902, 14.182], [8.29, 2.735, 14.284], [5.127, 9.994, 15.886], [3.908, 6.693, 20.047], [1.906, 9.658, 17.124], [0.152, 6.599, 16.104], [6.609, 2.913, 16.966], [3.024, 9.763, 15.51], [2.117, 2.239, 19.602], [8.832, 9.225, 16.956], [7.943, 9.2, 13.036], [5.334, 7.806, 15.422], [2.034, 9.908, 13.693], [3.184, 8.004, 17.68], [5.924, 6.409, 14.239], [0.083, 4.529, 15.316], [2.814, 2.986, 17.791]]}, "structure_after_r2SCAN": {"cell_angstrom": [10.5, 10.5, 29.0], "elements": "O O O O O O Si O O O O Si O Si O O O O O O Si Si O O O Si O O Si Si O O Si O O O Si Si O O O Si O Si O Si O O O O O Si Si Si O O Si Si O Si O Si O Si O O O Si O O O Si O O O Hf O O O Hf Hf Hf O O O Hf Hf O O O O O O O O O O O Hf O O Hf O Hf O Hf O O Hf Hf O O Hf O O Hf Hf Hf O O O O O Hf Hf Hf O O O O O O Hf O O O Hf Hf O O Hf Hf O O O O O O In O In O Ti In O O In In O O In O Ti O O", "tags": "100011010110110101000100011010111101001101001011100110001101101100100010121122221211212212122221111112212112212121122112222121111212211211122212111111111111111111111", "positions_angstrom": [[10.307, 4.258, 12.473], [0.661, 9.747, 8.191], [6.392, 0.08, 5.926], [7.056, 6.276, 7.816], [9.229, 1.086, 11.69], [6.615, 4.457, 9.736], [3.548, 4.322, 8.438], [0.875, 2.503, 10.847], [1.014, 5.761, 5.568], [2.46, 8.469, 9.945], [3.377, 9.314, 12.346], [2.032, 4.522, 5.867], [3.692, 6.834, 11.636], [6.505, 9.274, 9.928], [0.21, 8.219, 6.073], [8.589, 2.04, 9.442], [8.786, 9.761, 6.916], [3.569, 5.372, 9.624], [6.623, 9.384, 8.34], [3.448, 2.837, 9.085], [7.683, 5.137, 8.747], [3.645, 8.373, 11.083], [4.848, 4.446, 7.468], [6.923, 8.059, 5.991], [3.56, 4.6, 5.215], [10.31, 6.198, 9.564], [1.022, 6.638, 13.2], [0.083, 6.417, 7.979], [1.743, 9.829, 9.414], [8.781, 2.547, 7.94], [7.561, 8.192, 10.547], [2.379, 4.506, 11.929], [9.113, 9.314, 14.034], [-0.012, 8.963, 13.061], [0.452, 0.403, 5.813], [1.014, 1.096, 13.061], [10.4, 6.648, 6.369], [6.131, 1.59, 6.493], [0.706, 4.925, 9.99], [8.929, 6.939, 12.545], [1.228, 3.154, 5.418], [0.879, 4.032, 11.314], [7.602, 1.926, 7.053], [0.953, 1.858, 6.379], [0.135, 7.379, 10.677], [5.069, 4.354, 5.862], [8.758, 5.833, 9.746], [5.033, 8.81, 10.364], [6.905, 2.509, 11.444], [2.431, 1.623, 6.988], [10.278, 2.245, 7.433], [0.362, 1.151, 11.595], [7.922, 1.442, 10.794], [3.51, 1.493, 8.181], [5.62, 2.829, 5.542], [5.017, 1.381, 7.647], [7.636, 7.887, 12.125], [6.486, 4.06, 11.319], [8.871, 6.285, 5.883], [3.684, 5.288, 11.226], [0.911, 10.448, 10.651], [7.275, 6.494, 6.224], [6.242, 7.295, 12.629], [-0.006, 7.423, 12.309], [2.263, 4.556, 7.479], [8.531, 4.134, 7.808], [6.953, 0.195, 10.523], [10.399, 9.663, 6.745], [6.222, 5.468, 5.469], [3.064, 0.186, 8.99], [8.976, 8.06, 15.09], [7.186, 9.444, 6.805], [0.26, 3.462, 18.534], [3.761, 10.635, 23.652], [1.191, 1.03, 16.89], [9.852, 9.708, 19.828], [8.997, 2.989, 21.651], [7.257, 8.195, 23.607], [7.263, 10.638, 23.655], [5.508, 4.236, 23.235], [3.944, 6.715, 16.42], [7.26, 1.578, 22.13], [4.531, 1.125, 17.444], [5.61, 9.522, 19.075], [3.758, 2.942, 23.602], [7.515, 1.753, 15.619], [3.763, 6.823, 22.129], [9.01, 0.459, 21.841], [6.948, 10.385, 16.45], [3.757, 5.386, 23.66], [7.192, 1.691, 19.855], [2.003, 2.982, 21.65], [0.263, 5.382, 23.665], [9.005, 8.236, 21.649], [5.512, 0.46, 21.838], [0.724, 6.387, 18.053], [7.341, 6.831, 20.011], [0.478, 8.909, 16.352], [9.152, 6.274, 19.018], [4.686, 4.817, 16.701], [9.134, 2.399, 16.845], [5.512, 9.488, 23.227], [5.506, 2.986, 21.647], [6.898, 5.064, 17.125], [7.258, 5.387, 23.664], [8.968, 2.436, 18.892], [2.143, 6.416, 15.685], [0.253, 2.94, 23.605], [9.007, 4.237, 23.239], [5.425, 0.933, 19.223], [5.512, 5.707, 21.845], [5.408, 1.617, 15.006], [7.26, 6.826, 22.135], [5.766, 6.715, 17.753], [4.248, 5.665, 14.24], [2.014, 9.484, 23.228], [0.264, 6.82, 22.132], [0.818, 3.003, 16.598], [0.122, 1.338, 20.032], [2.019, 8.232, 21.643], [7.252, 2.944, 23.608], [3.767, 8.193, 23.6], [9.011, 5.71, 21.852], [1.904, 7.538, 19.249], [3.76, 1.574, 22.127], [8.788, 4.6, 13.767], [0.13, 7.174, 20.176], [3.71, 1.511, 20.023], [1.186, 9.438, 18.958], [0.268, 8.191, 23.599], [8.087, 4.396, 18.764], [2.011, 5.704, 21.842], [9.011, 9.489, 23.232], [7.386, 4.865, 12.357], [8.981, 0.312, 18.477], [0.261, 10.631, 23.658], [5.586, 7.64, 19.502], [4.241, 2.876, 16.305], [9.001, 8.338, 18.598], [2.008, 0.456, 21.839], [0.259, 1.572, 22.132], [2.009, 4.236, 23.235], [7.138, 5.468, 15.051], [5.512, 8.235, 21.643], [4.93, 4.379, 11.678], [9.067, 0.159, 14.91], [8.655, 6.202, 17.093], [2.481, 3.256, 15.183], [2.054, 5.03, 14.122], [8.212, 2.857, 14.161], [5.016, 10.161, 15.792], [3.735, 6.918, 19.959], [1.789, 9.824, 17.033], [0.057, 6.716, 16.078], [6.506, 3.077, 16.826], [2.962, 9.893, 15.446], [1.923, 2.465, 19.487], [8.755, 9.418, 16.823], [7.899, 9.265, 12.955], [5.201, 7.887, 15.313], [1.987, 9.944, 13.623], [3.06, 8.17, 17.609], [5.799, 6.48, 14.175], [-0.042, 4.658, 15.249], [2.648, 3.15, 17.661]]}, "run_times": ["melt and quench of 2 cells with the learned potential PET-MAD, 64 runs (165 atoms): 2,012 to 5,506 s each on 4 vCPUs (AMD EPYC, Intel Xeon).", "r²SCAN relaxation, 127 runs (165 atoms): 102 to 1,129 s each on 16 vCPUs (AMD EPYC, Intel Xeon).", "HSE06 single point, 4 runs (165 atoms): 474 to 1,427 s each on 16 vCPUs (AMD EPYC, Intel Xeon)."]}